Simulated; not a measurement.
{"formula": "Sr2NpO2N2", "space_group": "I4/mmm", "property": "Mössbauer parameters", "of": {"nucleus": "237Np"}, "method": {"name": "r²SCAN", "program": "dft", "known_error": "In our tests its isomer shifts missed 6 measured ones by 6 mm/s on average, of a range of 92."}, "notes": ["The parameters are for atoms at rest. They are calculated with harder PAW data than usual. Velocities are for the γ ray of 59.54 keV. The coupling is eQVzz, for the ground level's tabulated quadrupole moment Q of +3886 mb (Stone, IAEA, INDC(NDS)-0833, 2021).", "The isomer shift is against NpAl₂, from the density at the nucleus by a straight line that is fitted to the measured shifts of 6 sites. So few sites, of which only one is in a metal, make the known error itself unsure. The one of Np(VI) was missed by 16 mm/s when it was left out of the fit. We haven't compared this nucleus's calculated couplings with measured ones.", "Spin–orbit coupling is left out, which can move the gradients at and beside Np. In our tests it moved some heavy elements' by next to nothing, and Bi's in Bi₂Se₃ by over half.", "The gradients are those of the magnetic state, whose order, uneven filling of the orbitals or slight distortion can give a site a gradient or an asymmetry that the structure's symmetry forbids.", "The line was fitted to shifts from −57 to +35 mm/s, so one outside that range may be further off.", "The remaining notes are on the crystal's structure and ground state.", "A partly filled 5f shell has several states in r²SCAN, and a calculation can end in one that is up to 0.1 eV per atom above the lowest, with another gap and another ranking of the magnetic orders.", "The ground state's moments on neptunium are the spins alone, without the orbital moments that spin–orbit coupling brings. The real moments on neptunium, and their order, may be quite different, or they may vanish.", "r²SCAN puts the filled 5f levels of neptunium too high and the empty ones too low, so the real gap may be much wider than r²SCAN's.", "With spin–orbit coupling a gap in r²SCAN is usually too narrow, so it needn't be nearer the real one than the gap without.", "r²SCAN can choose the wrong magnetic order, or give one to a crystal that really has none."], "values": {"sites": {"Np": {"isomer_shift_mm_per_s": -58, "quadrupole_coupling_mm_per_s": null}}}, "structure": {"cell": {"a": 4.176, "c": 13.008}, "sites": [["Sr", "4e", 0, 0, 0.3533], ["Np", "2a", 0, 0, 0], ["O", "4e", 0, 0, 0.1669], ["N", "4c", 0, 0.5, 0]], "relaxed_in": "r²SCAN", "starting_structure": "a calculated one from the Alexandria database"}, "ground_state": {"method": "r²SCAN", "program": "dft", "energy_above_hull_meV_per_atom": 2, "magnetic_order": "antiferromagnetic"}, "notes_on_the_results": {"notes": ["At Np the calculation gives a quadrupole coupling eQVzz of −45.28 mm/s, from Vzz = −23.1 along c (towards a neighbouring O) and η = 0.00, with Vzz in 10²¹ V/m².", "No quadrupole coupling is given as a value, since the f shell may be partly filled, and this calculation can't be relied on for which of its orbitals are filled.", "No hyperfine field is given, since at Np it usually comes mostly from the 5f electrons' orbital moment, which needs spin–orbit coupling."]}, "run_times": {"this_property": ["r²SCAN single point with electric field gradients (14 atoms, 200 k-points, spin-polarised, 800 eV cutoff): 78 s on 16 vCPUs (Intel Xeon)."]}}